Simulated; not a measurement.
{"formula": "Zr4WZn3", "space_group": "P4/mmm", "property": "optical response and colour of a metal", "method": {"name": "r²SCAN", "program": "dft", "known_error": "In our tests on 21 metals, its reflectance near 633 nm missed the measured one by 4 percentage points in the median, but by 19 to 28 in copper, TiN and AuAl₂, and in an earlier test by 38 in VN."}, "notes": ["The spectrum is that of independent particles, without local fields or spin–orbit coupling. The free electrons' damping isn't calculated, but taken as 0.1 eV. The transitions between bands are smeared by 0.1 eV, and their lifetimes, which would smooth peaks and dips, are left out.", "A reflectance is a flat surface's at normal incidence, and the colour is that of its mirror reflection in daylight. They and ε are means over polarisations. The film is free-standing and has that mean ε, and the sunlight is AM1.5G. The sphere is far smaller than the wavelength, and a value for a range is a mean over photon energy.", "The lowest plasmon is taken as the first energy at which ε₁ rises through zero with an ε₂ under 2, or under 5 if that zero is sharp. The strongest peak of energy loss can lie far higher. Over 8 eV ε₁ often grazes zero, so the plasmon can be many eV wide, and another zero could have counted. Its energy hasn't been tested against measurement."], "structure": {"cell": {"a": 3.37, "c": 13.103}, "sites": [["Zr", "2g", 0, 0, 0.1214], ["Zr", "2g", 0, 0, 0.3747], ["W", "1c", 0.5, 0.5, 0], ["Zn", "1d", 0.5, 0.5, 0.5], ["Zn", "2h", 0.5, 0.5, 0.2503]], "relaxed_in": "r²SCAN", "starting_structure": "a calculated one from the Alexandria database"}, "values": {"unscreened_plasma_energy_of_free_electrons_eV": 3.37, "least_unscreened_plasma_energy_over_polarisations_eV": 2.44, "polarisation_of_plasmon_and_onset": "across c", "lowest_plasmon_eV": 15.6, "interband_onset_eV": null, "reflectance_percent": {"450 nm": 51, "550 nm": 50, "633 nm": 51, "650 nm": 50}, "permittivity_at_633_nm": {"ε1": 6.5, "ε2": 21}, "interband_ε2": {"0.5 eV": 51, "0.75 eV": 36, "1 eV": 32, "1.25 eV": 31, "1.5 eV": 20, "2 eV": 21, "3 eV": 18, "5 eV": 10}, "colour_CIELAB": {"L*": 77, "a*": 1, "b*": 0, "C*": 1}, "sunlight_absorbed_by_an_opaque_piece_percent": 45, "daylight_through_a_10_nm_film_percent": 22, "width_of_hyperbolic_range_eV": 0.0, "absorption_of_a_small_sphere_in_water_um2_per_um3": {"400 to 700 nm": 12, "700 to 1350 nm": 5.5}, "mean_interband_ε2_from_800_to_2500_nm": 33}, "ground_state": {"method": "r²SCAN", "program": "dft", "energy_above_hull_meV_per_atom": 61, "magnetic_order": "none"}, "notes_on_the_results": {"notes": ["The free electrons' plasma energy is 3.37 eV (3.7 across c and 2.4 along c). The plasmon is given for light polarised across c, where the crystal conducts best. That polarisation's ε₁ first rises through zero at 0.94 eV, but with an ε₂ of 31 that is too damped to count as a plasmon. The lowest zero that is sharp, or has little loss, is the plasmon at 15.60 eV.", "For light polarised across c, the ε₂ of the transitions between bands is already over 1 at 0.3 eV, the lowest energy that is looked at, so no onset is given. A clear window, in which it stays under 1 just above the plasmon, is looked for only where the plasmon lies under 5 eV.", "At 633 nm, depending on the polarisation, it reflects 52% across c and 48% along c, a contrast of 4 points.", "The absorption of a small sphere of it in water has no strong, clear peak between 0.5 and 5 eV, but rises to 51 μm² per μm³ by 5 eV. The sphere's plasmon needs ε₁ near −3.5 and a small ε₂.", "From 0.58 eV to 0.93 eV, ε₁ is negative for one polarisation and positive for another, and that is the widest of several such stretches. But to count as hyperbolic it has to be larger in size than ε₂ in both, and no such range is 0.05 eV wide. Within that stretch it comes nearest at 0.72 eV, where ε is −12 + 42i across c and 11 + 37i along c."]}, "run_times": {"this_property": ["r²SCAN single point with independent-particle optics (8 atoms, 392 k-points, 119 bands, k·p interpolation between the k-points): 82 s on 4 vCPUs (AMD EPYC)."]}}